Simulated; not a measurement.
{"formula": "BaCrO4", "space_group": "Pnma", "property": "relaxed structure and ground state", "method": {"name": "AM05", "program": "VASP 6.6.1", "in_general": "The crystal is relaxed with density functional theory in VASP, a plane-wave PAW code, using AM05, a GGA functional, with spin. DFT starts from a learned potential's guess (PET-MAD or PET-OMat) where that lies near the starting structure, and from the starting structure too where the guess goes far. A few collinear magnetic orders are tried wherever a moment survives, and the relaxation keeps the starting symmetry unless such an order lowers it. All this is at 0 K, for perfectly ordered crystals, without zero-point energy, spin–orbit coupling, a Hubbard U or long-range dispersion forces. VASP gives the energies, forces and stresses, and our own optimiser moves the atoms and the cell, with the stress corrected for the finite cutoff."}, "values": {"volume_Å3_per_atom": 15.4, "density_g_per_cm3": 4.55, "band_gap_eV": 2.93, "least_direct_gap_eV": 2.97, "magnetic_order": "none"}, "structure": {"cell": {"a": 9.049, "b": 5.574, "c": 7.328}, "sites": [["Ba", "4c", 0.1832, 0.25, 0.155], ["Cr", "4c", 0.0574, 0.25, 0.6923], ["O", "4c", 0.1815, 0.25, 0.5305], ["O", "4c", 0.3893, 0.25, 0.8876], ["O", "8d", 0.0809, 0.0099, 0.8206]], "relaxed_in": "AM05", "starting_structure": "a calculated one from the Materials Project", "before_relaxation": {"space_group": "Pnma", "cell": {"a": 9.153, "b": 5.537, "c": 7.364}, "sites": [["Ba", "4c", 0.1839, 0.25, 0.1549], ["Cr", "4c", 0.0573, 0.25, 0.6943], ["O", "4c", 0.1804, 0.25, 0.5324], ["O", "4c", 0.3895, 0.25, 0.8832], ["O", "8d", 0.0817, 0.0083, 0.8226]]}}, "notes_on_the_results": {"notes": ["Relaxed BaCrO₄: space group Pnma, 24 atoms in the primitive cell, 15.40 Å³ per atom, 4.55 g/cm³", "Neighbours: Ba has 12 O at 2.70 to 3.33 Å. Cr has 4 O (2 at 1.63 and 2 at 1.65 Å) [CrO₄ tetrahedron]. O1 has 1 Cr at 1.63 Å and 3 Ba (1 at 2.75 and 2 at 3.18 Å). O2 has 1 Cr at 1.63 Å and 3 Ba (1 at 2.70 and 2 at 3.33 Å). O3 has 1 Cr at 1.65 Å and 3 Ba (1 at 2.80, 1 at 2.85 and 1 at 2.94 Å). The shortest Ba–Cr distance is 3.58 Å.", "Elemental O couldn't be calculated in AM05, so there is no formation energy.", "Magnetism: no moments survive from a start with parallel spins.", "Band gap (AM05): 2.93 eV, indirect, from the zone-boundary point k = (0.5, 0, 0.5) to Γ. The least direct gap is 2.97 eV, at Γ. Here k is in the reciprocal axes of the conventional cell."]}, "run_times": {"this_calculation": ["VASP, AM05 single point, 2 runs (24 atoms): 65 s (60 k-points) and 69 s (18 k-points, spin-polarised, light settings) on 32 vCPUs (AMD EPYC).", "The learned potential PET-OMat, finite-difference Hessian to precondition DFT's relaxation (24 atoms): 11 s on 4 vCPUs (AMD EPYC).", "VASP, AM05 relaxation (24 atoms, 18 k-points, 4 steps): 2.3 min on 32 vCPUs (AMD EPYC).", "VASP, AM05 single point with band energies (24 atoms, 24 k-points, bands at 79 k-points): 3.6 min on 32 vCPUs (AMD EPYC).", "Together these used 4.3 vCPU-hours."]}}